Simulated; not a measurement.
{"formula": "KBaVO4", "space_group": "Pnma", "property": "Bader charges", "method": {"name": "r²SCAN, with Bader's analysis of the density", "program": "our DFT code", "known_error": "In our tests on over 100 crystals, our DFT code's and VASP's mean charges of an element differed by 0.01 e in the median, and by about 0.3 e at most, in perchlorates, where our DFT code's match a calculation with all the electrons."}, "notes": ["A Bader charge is not an oxidation state: in a salt it's usually smaller, and in an alloy it also counts how the atoms share the space.", "Our own script averages the atoms' charges, and gives any maximum of the density on a bond between two like atoms of a non-metal or metalloid to those atoms.", "The remaining notes are on the crystal's structure and ground state.", "In a chromate or an alkali metal's vanadate, the gap in r²SCAN can be too wide, as four were by 15 to 23% in our tests."], "structure": {"cell": {"a": 7.772, "b": 5.887, "c": 10.393}, "sites": [["K", "4c", 0.1607, 0.25, 0.0768], ["Ba", "4c", 0.4932, 0.25, 0.8051], ["V", "4c", 0.2304, 0.25, 0.4177], ["O", "4c", 0.0114, 0.25, 0.4238], ["O", "4c", 0.308, 0.25, 0.5726], ["O", "8d", 0.2015, 0.5104, 0.8398]], "relaxed_in": "r²SCAN", "starting_structure": "a measured one from the Crystallography Open Database"}, "values": {"mean_charges_e": {"K": 0.86, "Ba": 1.64, "V": 2.2, "O": -1.17}, "mean_basin_volumes_Å3": {"K": 19.7, "Ba": 23.7, "V": 7.4, "O": 17.0}}, "ground_state": {"method": "r²SCAN", "program": "our DFT code", "energy_above_hull_meV_per_atom": 0, "magnetic_order": "none"}, "run_times": {"this_property": ["Our DFT code, r²SCAN single point with Bader charges (28 atoms, 80 k-points): 17 s on 16 vCPUs (AMD EPYC)."]}}